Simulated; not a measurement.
{"film": "amorphous In–Ga oxide (In:Ga = 1:5)", "defect": "an oxygen vacancy", "series": "Oxygen vacancies in amorphous In–Ga oxide (In:Ga = 1:5), from site to site", "method": "Plane-wave PAW DFT in our DFT code, at the one k-point (¼, ¼, ¼) and at the film's own fixed lattice. r²SCAN found the structures, with the middle of a smooth cutoff at 330 eV in the searches and then at 540 eV. HSE06, DD-PBE0 and HISS are single points at those structures, at 510 eV. DD-PBE0 has 1/ε∞ = 0.298 of exact exchange, by the film's calculated ε∞, and HISS is a double range-separated hybrid. An even number of electrons was relaxed without spin, and then tested for a lower magnetic state in r²SCAN, but in the hybrids only at saddles with a narrow gap. \"HSE06, relaxed\" is no single point, but has each structure converged again in HSE06. At each charge DFT relaxed starting structures about the site, and for a full shell that stayed there a learned potential proposed more. The lowest form at the site was taken, which needn't be the lowest in the cell. Where hops were searched, it then settled, step by step, into any lower minimum that it reaches with its electrons kept, either over less than 0.2 eV or, if that minimum is no hop away, by a way no higher than its lowest hop. Values are for the settled form unless they say otherwise. A vacancy lies at that O site of the perfect film which is left over when all O are matched to those by the least movement, so it can move while trapped electrons stay on some of the same metals. An ionised one often settles at another site, and its main level then includes that move. Annealing, which wasn't done, would let an ionised one find lower sites and the glass close up further about it, and so raise its levels. A formation energy has the Fermi level at the conduction edge, counts O from ½O₂ and H from ½H₂ at rest, and has Kumagai and Oba's correction for a charge's images. A level (q/q′) is the Fermi level at which those charges tie. Levels are counted from the same method's conduction edge in the perfect cell, with its atoms at rest, so a negative one is in the gap and a positive one in the band. That edge is at Γ, from a 2×2×2 mesh. Electrons that spread over more than a quarter of the atoms are the band's, and give no value. Atoms' shares and charges, lengths and harmonic wavenumbers are r²SCAN's. A free energy adds the ideal gas and three modes for each atom that comes or goes, and no other change in the film's vibrations or edges. To see whether the glass itself had relaxed, each full shell's form was undone, with any missing O put back in the best of up to 25 holes. A form one hop away wasn't, and may include such a gain. It's the end of one of the lowest few hops, and others may end lower. In, Ga and Zn count as bonded to O within 2.65, 2.35 and 2.5 Å, and to H within 2.45, 2.2 and 2.25. A bond to O is broken or made if it passes that by 0.15 Å on both sides. Coordinates are in Å from the O, the vacant site, the H or the middle of two H.", "film's_making": "The film is modelled by 8 cubic, periodic and stoichiometric cells of 180 atoms, with no surface and no hydrogen of their own. A learned potential cooled each from a melt, at 10 K/ps from 1,900 to 700 K, at no pressure. r²SCAN relaxed the cells to zero pressure, though a cube keeps a shear stress of about 1 GPa, and aged them: it put a vacancy (neutral, and +2) or a proton at each O, or a hydride beside each metal atom, relaxed, undid that and relaxed again, and kept any form that was over 0.04 eV lower with no O–O or metal–metal bond. A wider search can still find lower ones. A sputtered or ALD film isn't made so, and its structure may differ.", "known_errors": "At 34 sites r²SCAN's search was repeated with twice the effort and another seed. Of their 60 forms, 49 kept their energy within 0.05 eV. Seven came out lower, by up to 0.4 eV (about 30% of r²SCAN's gap), and four higher, by up to 0.75. Forms in five compositions were relaxed again in cells eight times as large, in r²SCAN at the lower cutoff and with no new search. Some bare vacancies then gave their electrons to the band, and fell by 0.4 to 1.5 eV (30% of r²SCAN's gap or more), so the small cell can hold forms that a film wouldn't. They were all three neutral ones whose filled level lay within 0.3 eV of the conduction edge, three of 13 from there to 0.7, and seven of nine at +1 within 0.6, but none of 13 deeper forms. With electrons kept at the defect, 39 levels moved by 0.05 eV (root mean square; 4% of that gap), and 81 formation energies by 0.06, but 20 others, in which more than five atoms move over 0.5 Å, by 0.18 (15%). At the same structures, 16 r²SCAN levels differed in VASP by 0.04 eV, and 40 formation energies by 0.07 (root mean squares; 3 and 5% of the gap). From each method's conduction edge, 29 levels lay on average 0.57 eV higher in r²SCAN than in the RPA with G₀W₀'s edge, and 0.40 higher in HSE06 (19 and 14% of G₀W₀'s gap). DD-PBE0's and HISS's differed from the RPA's by 2 and 5% of it (root mean squares), though their gaps are 17% wider. Where the ionised vacancy barely stays at its site, how far it settles depends on the search. ", "lab_check": "We found no measured thermodynamic level or formation energy of this defect in an amorphous film, so those and their trends with composition are unchecked. In crystalline ZnO, each method makes the vacancy deep, with no stable +1 charge, as is observed. Its filled level's depth there was 32% (1.0 eV) less than its absorption peak's energy in HSE06, which misses our bar of 0.8 eV, and 9 to 11% less in DD-PBE0 and HISS. With no bar set, 53 neutral vacancies' filled levels in amorphous InGaZnO₄ were compared with the mean optical depths of states in two sorts of transistor, which were put down to vacancies only by comparison with DFT. On average HSE06's were 17 and 31% too shallow, DD-PBE0's 36 and 13% too deep, and HISS's within 15%. HSE06's gap of amorphous InGaZnO₄ is 21% under measured ones, and DD-PBE0's and HISS's are 8 to 9% over.", "cell": {"atoms": "In12 Ga60 O108", "side_Å": 13.06, "film's_density_g/cm³": 5.5}, "site": "cell 4, site 106 (Ga4), an O that was chosen at random, apart from its cell's others", "that_O_in_the_perfect_film": {"its_metals_(and_how_many_O_each_has)": "Ga at 1.86 Å (4 O), Ga at 1.97 Å (5 O), Ga at 2.11 Å (5 O), Ga at 2.30 Å (5 O)", "Bader_charge_e": -1.32, "electron's_potential_energy_over_the_mean_at_O_eV": 0.03, "atoms_within_3.5_Å_xyz": "O 0.00 0.00 0.00; Ga -0.19 1.15 1.45; Ga -0.35 -1.94 -0.04; Ga -0.10 0.22 -2.10; Ga 2.25 0.49 -0.04; O -0.33 -1.65 -1.91; O 1.64 1.04 -1.73; O 1.05 2.35 0.98; O -2.08 -1.69 0.84; O -0.35 -0.07 2.89; O 0.88 -2.44 1.42; O 2.62 -1.35 -0.35; O 2.35 0.11 1.82; O -1.89 0.65 -2.44; Ga -1.86 -1.04 2.53; O -1.76 2.03 2.10"}, "cell's_gap_eV": {"r²SCAN": 2.01, "HSE06": 3.14, "DD-PBE0": 4.34, "HISS": 4.18, "HSE06, relaxed": 3.17}, "calculated_static_permittivity_in_the_correction": 11.8, "charges": [{"charge": "+2", "starting_structures": "28, of which 1 went to another place or bonding", "film's_change": {"furthest_move": "Ga by 1.91 Å", "move_over_0.5_Å": "6 Ga, 2 In and 13 O", "bonds_broken": "6 In–O and 7 Ga–O", "bonds_made": "2 In–O and 7 Ga–O"}, "atoms_within_3.5_Å_xyz": "Ga 0.04 -0.18 -2.19; O 1.24 1.11 -1.50; Ga 2.19 0.75 0.13; O -1.91 -1.37 0.85; O 2.38 -1.07 -0.62; O -1.74 0.22 -2.07; O 1.17 2.29 1.07; O 0.05 -2.04 -1.90; O -0.23 0.15 2.97; Ga 1.32 -2.68 -0.63; O 1.20 -2.50 1.30; O 2.45 0.10 1.87; Ga 0.02 1.94 2.43; Ga -1.85 -0.60 2.46", "formation_energy_eV": {"r²SCAN": 3.53, "HSE06": 3.6, "DD-PBE0": 4.57, "HISS": 4.35, "HSE06, relaxed": 3.67}, "of_which_the_images'_correction_in_r²SCAN_eV": 0.28, "a_lower_form_one_hop_away": {"hop": "the vacancy moves", "barrier_in_r²SCAN_eV": 0.8, "formation_energy_eV": {"r²SCAN": 2.46, "HSE06": 2.66, "DD-PBE0": 3.65, "HISS": 3.52, "HSE06, relaxed": 2.7}}}, {"charge": "+1", "starting_structures": "5, of which 1 gave electrons to the conduction band", "trapped_electrons": {"of_the_highest_filled_level": "Ga with 3 O has 37% (and gains 0.55 e)"}, "film's_change": {"furthest_move": "O by 0.68 Å", "move_over_0.5_Å": "2 O", "bonds_broken": "1 Ga–O", "bonds_made": "1 Ga–O"}, "trapped_electrons'_Kohn–Sham_level_eV": {"r²SCAN": -0.99, "HSE06": -1.56, "DD-PBE0": -2.6, "HISS": -2.15, "HSE06, relaxed": -1.56}, "formation_energy_eV": {"r²SCAN": 4.71, "HSE06": 4.82, "DD-PBE0": 5.39, "HISS": 5.53, "HSE06, relaxed": 4.85}, "of_which_the_images'_correction_in_r²SCAN_eV": 0.1}, {"charge": "0", "starting_structures": "35, of which 9 gave electrons to the conduction band", "trapped_electrons": {"of_the_highest_filled_level": "Ga with 3 O has 34% (and gains 0.95 e), Ga with 4 O has 7% (and gains 0.18 e)", "closest_of_those_metals": "Ga–Ga at 3.07 Å, against 3.43 in the perfect film"}, "film's_change": {"furthest_move": "O by 0.71 Å", "move_over_0.5_Å": "3 O", "bonds_broken": "1 Ga–O"}, "atoms_within_3.5_Å_xyz": "Ga -0.37 0.95 1.12; Ga -0.41 -1.91 -0.02; Ga -0.18 0.42 -2.28; O -0.39 -1.45 -1.83; Ga 2.30 0.73 0.10; O 1.54 1.06 -1.64; O 1.00 2.21 0.82; O 2.50 -1.14 -0.29; O -2.12 -1.70 0.87; O 0.83 -2.40 1.41; O -0.38 -0.01 2.92; O 2.36 0.14 1.92; Ga -1.85 -0.99 2.54; O -2.01 0.70 -2.56; O -1.75 2.06 2.04", "trapped_electrons'_Kohn–Sham_level_eV": {"r²SCAN": -0.88, "HSE06": -1.43, "DD-PBE0": -2.43, "HISS": -1.91, "HSE06, relaxed": -1.51}, "formation_energy_eV": {"r²SCAN": 4.35, "HSE06": 4.2, "DD-PBE0": 4.32, "HISS": 4.67, "HSE06, relaxed": 4.2}}], "level_(+2/0)_from_the_conduction_edge_eV": {"r²SCAN": 0.41, "HSE06": 0.3, "DD-PBE0": -0.13, "HISS": 0.16, "HSE06, relaxed": 0.26}, "that_level_with_the_lower_forms_one_hop_away_eV": {"r²SCAN": 0.94, "HSE06": 0.77, "DD-PBE0": 0.33, "HISS": 0.58, "HSE06, relaxed": 0.75}, "stable_charge_at_the_conduction_edge,_before_any_hop": {"r²SCAN": "+2", "HSE06": "+2", "DD-PBE0": "0", "HISS": "+2", "HSE06, relaxed": "+2"}, "those_methods_agree_on_it": false, "levels_with_every_charge_at_the_chosen_site_eV": {"(+2/+1)": {"r²SCAN": 1.19, "HSE06": 1.22, "DD-PBE0": 0.81, "HISS": 1.18, "HSE06, relaxed": 1.17}, "(+1/0)": {"r²SCAN": -0.36, "HSE06": -0.61, "DD-PBE0": -1.07, "HISS": -0.85, "HSE06, relaxed": -0.65}}, "correlation_energy_U_there,_the_second_electron's_level_less_the_first's_eV": {"r²SCAN": -1.55, "HSE06": -1.83, "DD-PBE0": -1.88, "HISS": -2.03, "HSE06, relaxed": -1.82}, "repeats": [{"method": "r²SCAN in VASP 6.6.1, with its usual PAW potentials (In_d, Ga_d, Zn, O and H), at 600 eV and at the same k-point and structures. Where a filled level lies within 0.5 eV of the conduction edge, the lower of a singlet and a triplet is taken. A charged cell's PBEsol start warns of BRMIX, as it begins from neutral atoms. The gases, the alignment, the gap and the edge are VASP's own, the last two from a run at Γ alone.", "cell's_gap_eV": 1.99, "formation_energy_by_charge_eV": {"+2": 3.75, "0": 4.36}, "level_(+2/0)_from_the_conduction_edge_eV": 0.31}], "notes": ["At charge +2, the film doesn't go back once the defect is undone, but in r²SCAN stays 0.58 eV over where it began.", "In DD-PBE0, the other charge is the stable one after that hop."], "note_on_the_runs": "A run of rough relaxations has up to four, with the time of all and the steps of the longest.", "run_times": ["rough r²SCAN relaxations of a search, in our DFT code, 29 runs (179 to 180 atoms): 98 to 2,813 s each on 4 vCPUs (AMD EPYC, Intel Xeon).", "relaxations with a learned potential, and not DFT, 2 runs (179 atoms): 7 to 8 s each on one shared H100.", "r²SCAN relaxation and single point, in our DFT code, 5 runs (179 to 180 atoms): 245 to 597 s each on 8 vCPUs (Intel Xeon).", "single points in HSE06, DD-PBE0, HISS, with the search for lower states, in our DFT code, 3 runs (179 atoms): 42 to 146 s each on one H100.", "HSE06 relaxation and single point, in our DFT code, 3 runs (179 atoms): 25 to 62 s each on one H100.", "the molecule O₂ in each method, in our DFT code (2 atoms): 52 s on one H200.", "r²SCAN force constants by finite differences, in our DFT code (180 atoms): 190 s on 8 vCPUs (AMD EPYC).", "rough r²SCAN relaxations of a search, in our DFT code (180 atoms): 13 s on one H200.", "r²SCAN relaxation and single point, in our DFT code (180 atoms): 11 s on one H200.", "single points in HSE06, DD-PBE0, HISS, with the search for lower states, in our DFT code (180 atoms): 37 s on one H200.", "HSE06 relaxation and single point, in our DFT code (180 atoms): 20 s on one H200.", "single points in r²SCAN, HSE06, DD-PBE0, HISS, with the search for lower states, in our DFT code (180 atoms): 137 s on one H200.", "single points in HSE06, with the search for lower states, in our DFT code (180 atoms): 36 s on one H200."]}